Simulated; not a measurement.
{"formula": "Ni4Cu2Zn", "space_group": "C2/m", "property": "plasma frequency and Fermi velocity", "method": {"name": "r²SCAN", "program": "The DFT code and BoltzTraP2 26.3.1", "known_error": "In our tests on 28 metals, its plasma frequencies missed the measured ones by 13% in the median and were mostly too high, most of all in the magnets Fe and FeSn, at 1.7 and 2.6 times the measured."}, "notes": ["BoltzTraP2 interpolated the bands from 15586 irreducible k-points. The sums over the Fermi surface are at 300 K, without spin–orbit coupling. The plasma frequency is Drude's, unscreened. All electrons are taken to have one mean free path λ, which isn't calculated. Correlations that make electrons heavier are left out.", "These are the figures of the magnetic order that is given, and can change much with that order."], "caution": "The crystal's structure or ground state is in some doubt; see the notes after the results.", "values": {"plasma_frequency_eV": 4.92, "rms_fermi_velocity_1e5_m_per_s": 3.91, "resistivity_times_mean_free_path_1e-16_ohm_m2": 10.5, "lowest_plasma_frequency_eV": 4.43, "highest_plasma_frequency_eV": 5.34, "resistivity_times_mean_free_path_along_best_axis_1e-16_ohm_m2": 8.83, "resistivity_times_mean_free_path_along_worst_axis_1e-16_ohm_m2": 12.8, "spin_polarisation_of_current_percent": 67}, "structure": {"cell": {"a": 7.874, "b": 3.537, "c": 5.599, "beta": 98.27}, "sites": [["Ni", "4i", 0.2843, 0, 0.8597], ["Ni", "4i", 0.4293, 0, 0.286], ["Cu", "4i", 0.1437, 0, 0.4308], ["Zn", "2a", 0, 0, 0]], "relaxed_in": "r²SCAN", "starting_structure": "a calculated one from the Alexandria database"}, "ground_state": {"method": "r²SCAN", "program": "dft", "energy_above_hull_meV_per_atom": 48, "magnetic_order": "ferromagnetic", "kind_of_order_is_decided_in_this_method": false}, "notes_on_the_results": {"notes": ["The plasma frequency is 5.34 eV at 3° from a, 4.95 along b and 4.43 at 3° from the normal to the ab plane, with a root mean square of 4.92.", "The resistivity times λ is 8.83 × 10⁻¹⁶ Ω m² at 4° from the normal to the bc plane, 10.6 along b and 12.8 at 4° from c, with a harmonic mean of 10.5.", "The mean plasma frequency is 4.49 eV for the majority spin and 2.00 eV for the minority spin, which add in squares. In these sums the two spins have 0.19 and 0.48 states per eV and atom, with root-mean-square velocities of 6.64 and 1.89 × 10⁵ m/s. With one relaxation time, the current's spin polarisation is 67%, in favour of the majority spin.", "The remaining notes are on the crystal's structure and ground state.", "The magnetic order is undecided, since the lowest states are too close to rank with confidence. DFT often gives a metal weak moments that the real one lacks, so this one's may not be real."]}, "run_times": {"this_property": ["r²SCAN single point with band energies, 48 runs (7 atoms, 1,440 k-points, spin-polarised): from 27 s (bands at 577 k-points) to 45 s (bands at 505 k-points) on 16 vCPUs (AMD EPYC), summing to 27 min.", "BoltzTraP2, band interpolation and Boltzmann transport, 3 runs (7 atoms, 13 bands): from 30 s (264 irreducible k-points) to 47 s (2,017 irreducible k-points) on 4 vCPUs (Intel Xeon), summing to 1.8 min.", "BoltzTraP2, band interpolation and Boltzmann transport, 2 runs (7 atoms, 13 bands): 2.2 min (5,440 irreducible k-points) and 12 min (15,586 irreducible k-points) on 32 vCPUs.", "Together these used 15 vCPU-hours."]}}